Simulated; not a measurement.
{"formula": "BiOCl", "space_group": "P4/nmm", "property": "point defect", "of": {"defect": "O vacancy"}, "method": {"name": "r²SCAN+rVV10 supercell at one k-point, searched from several starting structures in PBEsol, corrected for its size, and set against HSE06's band edges", "program": "VASP 6.6.1, with our DFT code for the band edges and the permittivity, and pydefect 0.10.1 for the correction", "known_error": "Seven anion vacancies' levels were 0.6 eV from measured ones on average; formation energies were 0.5 eV off for Schottky and Frenkel pairs, nearly all in halides, and a like calculation of neutral oxygen vacancies was 0.8 eV off."}, "notes": ["Charges from +2 to −4 were calculated, in a supercell of 48 atoms whose images lie 10.7 Å apart. There, at one mean-value k-point, away from Γ, VASP relaxed 16 defect structures with PBEsol, and then, with r²SCAN+rVV10, the best at each charge that the defect held. A relaxation stops, often at its first step in the second functional, once it is predicted to gain under 4 meV more in the first or 8 meV in the second, and that gain is counted. One that runs out of steps may have up to 50 meV left. The size correction (after Kumagai and Oba) uses a static permittivity of 12 to 59 by axis.", "The remaining notes are on the crystal's structure and ground state.", "Without spin–orbit coupling, a wide gap in r²SCAN+rVV10 of an oxide of Bi is typically within about 10% of the measured edge of absorption.", "With spin–orbit coupling a gap in r²SCAN+rVV10 is usually too narrow, so it needn't be nearer the real one than the gap without."], "caution": "Some of these results are doubtful; see the notes after them.", "structure": {"origin_choice": 2, "cell": {"a": 3.887, "c": 7.377}, "sites": [["Bi", "2c", 0.25, 0.25, 0.17], ["O", "2a", 0.75, 0.25, 0], ["Cl", "2c", 0.25, 0.25, 0.6492]], "relaxed_in": "r²SCAN+rVV10", "starting_structure": "a measured one from the Crystallography Open Database"}, "values": {"host_band_gap_eV": 3.58, "stable_charges": [2, 0], "further_charges_may_be_stable": true, "transition_levels": [{"charges": "+2/0", "above_valence_band_eV": 2.43, "below_conduction_band_eV": 1.15}], "formation_energy_with_fermi_level_at_valence_band_top_eV": {"+2": -3.43, "+1": -0.9, "0": 1.44, "-1": 5.17, "-2": 8.93, "-3": 12.72, "-4": 16.46}, "formation_energy_with_fermi_level_in_mid_gap_eV": 0.15, "growth_for_these_energies": {"favours_the_defect": "most", "chemical_potentials_from_elements_at_0_K_eV": {"O": -2.87}, "in_equilibrium_with": ["elemental Bi", "solid BiCl₃ from our own calculations"]}, "opposite_growth": {"chemical_potentials_from_elements_at_0_K_eV": {"O": -1.1}, "in_equilibrium_with": ["O₂ gas at 1000 K and 1 bar"], "adds_to_formation_energy_eV": 1.77}, "capture_of_a_carrier": {"charge_before": 0, "captures": "hole", "zero_phonon_line_eV": 2.34, "relaxation_energy_eV": 0.8, "mean_phonon_energy_meV": 26, "huang_rhys_factor": 31.5, "classical_barrier_to_nonradiative_capture_eV": 0.73, "emission_peak_if_radiative_eV": 1.54, "emission_width_at_300_K_eV": 0.5}}, "ground_state": {"method": "r²SCAN+rVV10", "program": "our DFT code", "energy_above_hull_meV_per_atom": 0, "magnetic_order": "none"}, "notes_on_the_results": {"notes": ["Aligned by the mean electrostatic potential, HSE06's valence-band top lies 0.43 eV below r²SCAN+rVV10's, and its conduction-band bottom 0.18 eV above r²SCAN+rVV10's, whose gap is 2.96 eV with the supercell's settings. These values leave out spin–orbit coupling, which narrows the ground state's gap by 0.33 eV. Unless it is said below, a deep level stays put while those edges move, so its depth changes by that edge's shift.", "The level (+2/0) takes more than one electron at once, but there the charge +1 lies 0.09 eV higher, so near that a negative U isn't shown. No negative state was found to be stable in the gap (though the crossing (0/−1) lies only 0.15 eV inside the conduction band).", "At a charge of +2, its 4 nearest Bi (at first 2.31 Å away) move about 0.25 Å outwards, and its 4 nearest O (at first 2.75 Å away) move about 0.1 Å inwards. At a charge of 0, its 4 nearest Bi (at first 2.31 Å away) move about 0.05 Å inwards, and its 4 nearest O (at first 2.75 Å away) move by under 0.05 Å on average.", "At a charge of −2 it or the atoms near it can rearrange, but the best such structure that was found misses being stable by 0.33 eV where it comes nearest: its 4 nearest Bi (at first 2.31 Å away) move by up to 0.1 Å outwards and 0.7 Å inwards, and its 4 nearest O (at first 2.75 Å away) move by up to 0.3 Å outwards and 0.1 Å inwards.", "At a charge of 0 the defect can capture a hole from the valence-band top, which frees 2.34 eV. The atoms then move, by 5.0 amu^½ Å in mass-weighted distance, and give 0.80 eV to phonons, so the emission peaks at 1.54 eV. Of that relaxation, 0.26 eV is the correction for the cell's size, mostly for the ions' polarisation beyond it. The motion and its forces are only those within the cell. By the forces that set off that motion, the phonons' mean energy is 26 meV, and so the Huang–Rhys factor is 32. That makes the band 0.34 eV wide at half its height in the cold, and 0.50 eV at 300 K. The two states' parabolas cross 0.73 eV up, which is the classical barrier to capture without light. Any error in HSE06's gap passes into these energies. This capture is at the level (+1/0), 2.34 eV above the valence-band top and 1.24 eV below the conduction-band bottom. That isn't among the levels above, since the state at a charge of +1 misses being stable by 0.09 eV where it comes nearest. In that state, with one unpaired electron and 57% of the atoms' spin on four Bi, its 4 nearest Bi (at first 2.31 Å away) move about 0.1 Å outwards, and its 4 nearest O (at first 2.75 Å away) move about 0.05 Å inwards. Stiff modes rule the phonons' mean energy, so the Huang–Rhys factor is a lower bound. In our tests in GaN, this method's emission peaks were 0.15 to 0.9 eV too low.", "Cl₂ and O₂ are taken as no richer than at 1000 K and 1 bar, and all else is at 0 K. With the Fermi level less than 1.72 eV above the valence-band top its energy is below zero, so it would form until it had pushed the Fermi level back.", "The size correction reaches 1.6 eV, so the energy at a charge of −4 is less sure. In such a compound of Bi, HSE06's gap may be too wide as well as too narrow, and the levels' depths err with it. The edges' error also passes into the formation energies of charged states, and of those with a shallow or localised carrier."]}, "run_times": {"this_property": ["Our DFT code, r²SCAN single point, 2 runs (6 atoms): 3 s (72 k-points) and 6 s (384 k-points) on 4 vCPUs (AMD EPYC).", "Our DFT code, r²SCAN single point with band energies, 4 runs (6 atoms, 72 k-points): from 4 s (bands at 10 k-points) to 7 s (bands at 51 k-points) on 4 vCPUs (AMD EPYC), summing to 22 s.", "Our DFT code, HSE06 single point with band energies (6 atoms, 75 k-points, bands at 4 k-points): 16 s on 16 vCPUs (AMD EPYC).", "Our DFT code, r²SCAN single point with band energies (6 atoms, 216 k-points, bands at 4 k-points): 6 s on 4 vCPUs (AMD EPYC).", "Our DFT code, r²SCAN DFPT Γ-point phonons, permittivity and Born charges with their ground state (6 atoms, 72 k-points, further k-points of its own for the field's response): 26 s on 4 vCPUs (AMD EPYC).", "Our DFT code, r²SCAN DFPT Γ-point phonons with their ground state (6 atoms, 300 k-points): 18 s on 16 vCPUs (AMD EPYC).", "pydefect, finite-size charge corrections, 22 runs: 2 to 4 s each on 4 vCPUs (AMD EPYC), summing to 65 s.", "Its runs, timed or not, include those on the perfect crystal, and any on an element, but not those behind its hull of competing phases."]}}